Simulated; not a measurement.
{"conductor": "Mo (bcc)", "boundary": "Σ5 (210)[001] symmetric tilt boundary", "disorientation_deg": 36.9, "guest": "Sn", "series": ["The resistance that guests add to the Σ5 (210)[001] symmetric tilt boundary of Mo (bcc)", "The resistance that Sn adds to conductors' grain boundaries"], "method": "Landauer transmission at zero bias between two semi-infinite perfect crystals, from plane-wave PAW DFT in our DFT code, in r²SCAN, PBEsol and LAK (the meta-GGA of Lebeda, Aschebrock and Kümmel), all on one structure. The junction's potential comes from a slab of 277 atoms, with about 15 Å or more of each crystal, k-points that span 38 Å or more, a Gaussian smearing of 0.1 eV and no search for lower electronic states. Each crystal's potential comes from a bulk run of its own. The plane waves fade out smoothly around 450 eV in r²SCAN, 300 eV in PBEsol and 570 eV in LAK. The conductance per area, G, is averaged over the electrons' energies at 300 K, with the atoms at rest, and is summed over 346 inequivalent k-points in r²SCAN, which the program refined. With G₁ and G₂ the perfect crystals' ballistic conductances, the specific resistance is 1/G − (1/G₁ + 1/G₂)/2, a formula that takes the arriving electrons' directions to be randomised. 1 fΩ m² is 10⁻¹⁵ Ω m². Those sizes and methods are of the cell with 1.13 guests per nm². The clean boundary has the same cutoffs, in its own repeat.", "structure_found_by": "The clean boundary is flat, ordered and at 0 K. 8,089 trials on interatomic potentials, ranked by the learned potential PET-MAD, proposed its forms. r²SCAN relaxed the best in a periodic bicrystal, whose boundaries are about 13 Å apart, and this is the lowest that ended soundly, or the simplest that ties with it. It was then set between two perfect crystals at r²SCAN's lattice, which were held at the offset of that bicrystal's grains, and r²SCAN relaxed the 19 Å between them again, in a slab with about 7 Å or more of each. At 1.13 guests per nm², a learned potential proposed the guest's sites, r²SCAN relaxed 7 of them, and the lowest sound one was taken. Every cell was relaxed as a bicrystal with guests at one of its two boundaries, whose grains could part and slide, and then between perfect crystals as the clean one was. The guests are an ordered array, and not a random one. The dilute guest had no moment over 0.1 μB, so no cell has spin.", "tests": "On 15 ordered grain boundaries in 11 conductors, 25 Å of each crystal in the slab changed the resistance by at most 0.5%. Relaxing a region about 10 Å thicker around each of those boundaries changed its resistance by at most 2%. As a second code, SIESTA with TBtrans repeated 200 of our smaller ordered boundaries in PBEsol, on the same structures and by the same formula. Of those, 95 had a guest, and 183 were drawn at random. It gave no result on 2 more. Our DFT code's whole resistance differed from SIESTA's by a median 1.3%, and by at most 20%. In seven null tests, in which the guest was the host's own atom in a shaken supercell, the resistance came within 1.5% of the clean boundary's, and our margin for a real change is twice that. Without the refined run, what the guests add in the main method moved by a median 0.2% of the clean boundary's resistance, and by at most 3%, in 51 cells of 19 cases. A null test at copper's coherent twin was then 3.6% off, so without that run the margin is 7% at a boundary that reflects under a tenth.", "lab_check": "We found no usable measurement of what a known amount of an impurity adds to a boundary's resistance. On elemental metals' clean boundaries this method missed its lab check, as in earlier studies, since real polycrystals resisted up to several times as much.", "the_dilute_site": {"about": "In r²SCAN, PBEsol and RPBE, on r²SCAN's structures, scaled to each method's lattice, at a fixed length and at 0 K. A negative energy favours the boundary over the guest's lowest site in the bulk. In 20 tests, twice the area moved such an energy by about 0.04 eV on average (3 to 6% of the mean size), and by 0.2 eV at most. The lab check above isn't of these energies.", "sort": "in place of Mo", "distance_from_the_boundary's_plane_A": 1.13, "segregation_energy_eV": {"r²SCAN": -0.92, "PBEsol": -0.86, "RPBE": -0.88}}, "by_coverage": [{"guests_per_nm2": 1.13, "guests'_spacing_along_their_rows_and_between_those_A": [7.0, 12.6], "doubts": ["Some of these results are doubtful; see the notes after them."], "results": {"r²SCAN": {"specific_resistance_fOhm_m2": 0.988, "conductance_per_fOhm_m2": 0.5514, "perfect_crystal's_ballistic_conductance_per_fOhm_m2": 1.21, "percent_of_channels_reflected": 54.5, "program's_estimate_of_the_k_sum's_error_in_the_conductance_percent": 0.8}, "PBEsol": {"specific_resistance_fOhm_m2": 0.95, "conductance_per_fOhm_m2": 0.5719, "perfect_crystal's_ballistic_conductance_per_fOhm_m2": 1.25, "percent_of_channels_reflected": 54.3, "program's_estimate_of_the_k_sum's_error_in_the_conductance_percent": 0.7}, "LAK": {"specific_resistance_fOhm_m2": 1.04, "conductance_per_fOhm_m2": 0.5273, "perfect_crystal's_ballistic_conductance_per_fOhm_m2": 1.17, "percent_of_channels_reflected": 54.8, "program's_estimate_of_the_k_sum's_error_in_the_conductance_percent": 0.8}}, "clean_boundary's_specific_resistance_fOhm_m2": {"r²SCAN": 0.946, "PBEsol": 0.907, "LAK": 0.991}, "added_resistance_fOhm_m2": {"r²SCAN": 0.043, "PBEsol": 0.043, "LAK": 0.048}, "added_as_percent_of_the_clean": {"r²SCAN": 5, "PBEsol": 5, "LAK": 5}, "agreement": "All 3 methods with a value have it raise the resistance, by 5%.", "in_r²SCAN": {"guest's_neighbours_within_1.25_times_its_shortest_bonds_A": {"Mo": [2.88, 2.88, 2.92, 2.94, 3.01, 3.04, 3.1, 3.12, 3.12, 3.13, 3.16, 3.18, 3.19, 3.5, 3.54]}, "widening_over_the_clean_boundary_A": 0.04, "grains'_slide_from_the_start_A": 0.03, "largest_change_in_a_distance_under_3.5_A_from_the_start_A": 0.06, "guest's_Bader_charge_e": -0.25}, "notes_on_the_results": {"doubts": ["In r²SCAN and PBEsol and LAK this cell or the clean one lacks the second, refined self-consistent run, so their difference is less sure."]}}], "the_boundary": {"about": "In r²SCAN, for the clean boundary in the periodic bicrystal. A bond joins atoms within 3.8 Å. An atom is disturbed if its neighbours lie, as a root mean square, over a tenth of the shortest bond from their places in either grain.", "lattice_constants_A": [3.151, 3.151, 3.151], "energy_J_m2": 2.16, "excess_volume_A3_per_A2": 0.24, "repeat's_area_A2": 88.8, "the_boundary's_plane_is": "no mirror or glide plane", "disturbed_atoms_per_nm2": 34.9, "net_bonds_missing_per_nm2": 2.3, "shortest_distances_A": {"bicrystal": {"Mo–Mo": 2.51}, "bulk": {"Mo–Mo": 2.73}}}, "structure_at_1.13_guests_per_nm2": {"guest's_place_among_the_atoms_between_counted_from_0": 47, "repeat_in_the_plane_A": [[12.6031, 0.0, 0.0], [0.0, 7.0453, 0.0]], "lower_crystal": {"fills_the_heights_below_A": 3.377, "vectors_A": [[3.1508, 0.0, 0.0], [0.0, 7.0453, 0.0], [-1.5754, 2.1136, 0.7045]], "atoms_A": [["Mo", 8.682, 7.048, 6.548]]}, "atoms_between_A": [["Mo", 2.382, 5.64, 3.725], ["Mo", 5.533, 5.64, 3.731], ["Mo", 8.68, 5.64, 3.73], ["Mo", 11.832, 5.64, 3.725], ["Mo", 0.805, 0.708, 4.431], ["Mo", 3.959, 0.711, 4.441], ["Mo", 7.106, 0.709, 4.437], ["Mo", 10.255, 0.711, 4.439], ["Mo", 11.83, 2.818, 5.13], ["Mo", 2.384, 2.818, 5.131], ["Mo", 5.535, 2.818, 5.148], ["Mo", 8.678, 2.818, 5.147], ["Mo", 10.252, 4.935, 5.84], ["Mo", 0.806, 4.943, 5.836], ["Mo", 3.961, 4.935, 5.842], ["Mo", 7.107, 4.942, 5.853], ["Mo", 11.827, 0.003, 6.542], ["Mo", 2.388, 0.004, 6.543], ["Mo", 8.679, 0.002, 6.559], ["Mo", 5.534, 0.001, 6.562], ["Mo", 0.806, 2.113, 7.242], ["Mo", 10.251, 2.114, 7.268], ["Mo", 3.963, 2.114, 7.27], ["Mo", 7.106, 2.121, 7.261], ["Mo", 11.831, 4.214, 7.92], ["Mo", 2.383, 4.215, 7.922], ["Mo", 8.68, 4.218, 7.946], ["Mo", 5.534, 4.218, 7.949], ["Mo", 0.806, 6.366, 8.648], ["Mo", 10.254, 6.359, 8.656], ["Mo", 3.961, 6.359, 8.659], ["Mo", 7.107, 6.365, 8.689], ["Mo", 11.837, 1.392, 9.377], ["Mo", 2.377, 1.392, 9.38], ["Mo", 8.694, 1.395, 9.403], ["Mo", 5.52, 1.395, 9.407], ["Mo", 0.803, 3.526, 10.018], ["Mo", 10.283, 3.526, 10.034], ["Mo", 3.93, 3.526, 10.037], ["Mo", 7.107, 3.53, 10.042], ["Mo", 11.846, 5.666, 10.639], ["Mo", 2.365, 5.664, 10.643], ["Mo", 8.78, 5.608, 10.719], ["Mo", 5.439, 5.602, 10.733], ["Mo", 0.81, 0.719, 11.615], ["Mo", 10.202, 0.685, 11.647], ["Mo", 4.013, 0.681, 11.653], ["Sn", 7.099, 0.613, 11.98], ["Mo", 11.852, 2.848, 12.069], ["Mo", 2.352, 2.857, 12.071], ["Mo", 8.736, 2.978, 12.094], ["Mo", 5.475, 2.988, 12.098], ["Mo", 0.778, 5.281, 12.809], ["Mo", 10.869, 5.331, 13.054], ["Mo", 3.276, 5.353, 13.076], ["Mo", 8.393, 5.295, 13.323], ["Mo", 5.75, 5.302, 13.358], ["Mo", 0.799, 2.921, 14.139], ["Mo", 10.225, 2.902, 14.17], ["Mo", 3.972, 2.906, 14.171], ["Mo", 7.096, 2.885, 14.175], ["Mo", 11.863, 0.64, 14.541], ["Mo", 2.327, 0.647, 14.546], ["Mo", 8.732, 0.734, 14.704], ["Mo", 5.457, 0.74, 14.707], ["Mo", 0.795, 5.653, 15.393], ["Mo", 10.217, 5.683, 15.541], ["Mo", 3.968, 5.686, 15.556], ["Mo", 7.095, 5.722, 15.613], ["Mo", 11.813, 3.549, 16.168], ["Mo", 2.379, 3.55, 16.17], ["Mo", 8.652, 3.568, 16.207], ["Mo", 5.538, 3.57, 16.21], ["Mo", 0.793, 1.411, 16.806], ["Mo", 10.246, 1.427, 16.848], ["Mo", 3.944, 1.43, 16.852], ["Mo", 7.096, 1.444, 16.887], ["Mo", 11.83, 6.388, 17.553], ["Mo", 2.359, 6.389, 17.556], ["Mo", 8.676, 6.39, 17.596], ["Mo", 5.516, 6.391, 17.597], ["Mo", 0.793, 4.251, 18.262], ["Mo", 10.251, 4.252, 18.294], ["Mo", 3.939, 4.252, 18.298], ["Mo", 7.095, 4.256, 18.324], ["Mo", 11.828, 2.151, 18.963], ["Mo", 2.363, 2.152, 18.964], ["Mo", 8.676, 2.151, 18.983], ["Mo", 5.515, 2.151, 18.985], ["Mo", 0.793, 0.038, 19.658], ["Mo", 10.256, 0.04, 19.679], ["Mo", 3.934, 0.041, 19.682], ["Mo", 7.096, 0.042, 19.7], ["Mo", 11.826, 4.972, 20.386], ["Mo", 8.676, 4.973, 20.401], ["Mo", 5.515, 4.973, 20.402], ["Mo", 2.364, 4.972, 20.387], ["Mo", 0.794, 2.853, 21.081], ["Mo", 10.252, 2.853, 21.094], ["Mo", 7.096, 2.855, 21.107], ["Mo", 3.939, 2.853, 21.096], ["Mo", 2.365, 0.744, 21.795], ["Mo", 11.825, 0.744, 21.795], ["Mo", 8.674, 0.745, 21.804], ["Mo", 5.517, 0.745, 21.804], ["Mo", 3.942, 5.675, 22.506], ["Mo", 0.794, 5.674, 22.498], ["Mo", 10.249, 5.675, 22.505], ["Mo", 7.096, 5.674, 22.512]], "upper_crystal": {"fills_the_heights_above_A": 22.857, "vectors_A": [[-3.1508, 0.0, 0.0], [0.0, -7.0453, 0.0], [1.5754, -2.1136, 0.7045]], "atoms_A": [["Mo", 10.246, 7.082, 19.687]]}}, "run_times": ["r²SCAN relaxation between two leads, in our DFT code (189 atoms): 23 s on one H200.", "r²SCAN relaxation of a bicrystal and its third vector, in our DFT code, 2 runs (146 atoms): 109 to 331 s each on 32 vCPUs (AMD EPYC 9755, Intel Xeon).", "r²SCAN relaxation between two leads, in our DFT code (189 atoms): 699 s on 32 vCPUs (AMD EPYC 9755).", "r²SCAN transmission in our DFT code (277 atoms): 514 s on one H100.", "PBEsol transmission in our DFT code, 2 runs (277 atoms): 560 to 572 s each on one H100.", "LAK transmission in our DFT code, 2 runs (277 atoms): 620 to 756 s each on one H100.", "r²SCAN transmission in our DFT code (277 atoms): 12,319 s on 32 vCPUs (Intel Xeon).", "transmission in our DFT code, with no result as it passed its time limit: 36,004 s on 32 vCPUs (Intel Xeon)."]}